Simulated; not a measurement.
{"material": "amorphous Al₅₀Hf₃₉Sc₁₁ oxynitride with 47% N", "nominal_atomic_percent": {"Al": 21.08, "Hf": 16.44, "N": 27.19, "O": 30.66, "Sc": 4.64}, "how_its_cells_were_made": "The learned potential PET-MAD-S 1.6 cooled 6 melts of about 101 atoms (starting temperature 4200 to 4500 K) at 91 to 98 K/ps, with its pressure corrected to DFT's, to 45% of their starting temperature, and then to 300 K in a few ps. VASP, in r²SCAN+rVV10 without spin, then relaxed each glass's atoms and volume at 0 K. Springs kept the hot anions from pairing. So fast a quench leaves more disorder than a real glass has, and the composition may really crystallise or unmix.", "cell": "Number 1 of 6. One cell's values scatter about the glass's.", "atoms_in_the_cell": {"Al": 21, "Hf": 17, "N": 28, "O": 31, "Sc": 5}, "structure": {"method": "A learned potential's quench, last relaxed in r²SCAN+rVV10 by our DFT code.", "cubic_cell_side_angstrom": 10.72, "positions_angstrom": {"Al": [[6.88, 9.42, 7.71], [0.5, 10.48, 0.5], [0.21, 6.19, 2.03], [9.54, 8.87, 2.89], [9.69, 4.18, 6.83], [0.89, 9.45, 4.36], [0.19, 0.82, 3.05], [3.01, 2.48, 3.71], [2.06, 7.12, 4.8], [7.71, 0.69, 2.63], [6.09, 2.8, 4.17], [4.87, 7.41, 5.43], [2.78, 9.39, 6.74], [10.33, 1.54, 5.85], [0.98, 2.38, 8.8], [6.82, 3.25, 1.44], [2.53, 1.67, 6.67], [5.64, 8.57, 10.45], [2.34, 6.16, 0.14], [4.73, 1.18, 1.73], [6.38, 0.81, 10.1]], "Hf": [[1.33, 8.4, 9.39], [7.61, 6.7, 7.87], [9.29, 7.77, 0.01], [6.62, 8.23, 2.72], [7.43, 3.7, 9.12], [1.63, 5.5, 8.08], [4.24, 3.61, 9.74], [6.65, 5.89, 0.25], [4.61, 6.65, 8.4], [4.38, 5.29, 2.5], [3.22, 0.36, 9.86], [3.13, 8.93, 1.95], [7.24, 5.52, 4.86], [1.28, 4.41, 4.63], [1.74, 2.92, 1.01], [9.4, 3.42, 3.12], [7.0, 1.53, 7.04]], "N": [[6.55, 1.37, 1.24], [0.78, 1.54, 10.46], [3.6, 1.95, 0.47], [8.09, 3.97, 0.31], [5.26, 4.23, 0.89], [0.03, 4.33, 1.8], [8.57, 8.57, 7.36], [0.09, 4.03, 8.41], [3.63, 4.76, 7.93], [2.21, 9.65, 0.26], [2.32, 4.37, 10.41], [1.39, 5.79, 6.05], [2.71, 6.96, 9.23], [6.04, 2.25, 8.94], [10.27, 3.32, 5.16], [7.98, 9.66, 2.56], [0.33, 9.89, 2.33], [6.12, 5.15, 8.98], [6.18, 8.07, 8.63], [7.43, 3.73, 3.26], [8.8, 5.73, 6.32], [5.91, 6.17, 6.34], [8.6, 6.17, 9.66], [2.7, 3.02, 5.43], [10.21, 9.47, 9.99], [5.04, 10.3, 10.06], [0.51, 6.71, 0.23], [9.34, 1.56, 2.66]], "O": [[1.64, 1.79, 2.82], [3.69, 6.4, 4.56], [6.08, 10.51, 6.57], [0.31, 7.24, 8.07], [5.37, 8.73, 4.35], [3.99, 10.61, 2.76], [4.94, 6.87, 10.45], [1.4, 8.62, 5.94], [7.63, 7.21, 4.18], [0.46, 0.42, 4.78], [2.35, 8.61, 3.78], [2.21, 9.89, 8.3], [8.91, 0.81, 6.57], [3.3, 0.2, 5.96], [5.8, 2.76, 5.96], [3.94, 8.08, 6.77], [10.12, 8.51, 4.49], [2.85, 2.04, 8.44], [6.73, 1.06, 4.15], [0.99, 6.26, 3.59], [7.25, 7.95, 0.53], [8.29, 3.18, 7.37], [4.65, 2.14, 3.3], [3.07, 6.72, 1.67], [9.48, 7.28, 2.04], [2.72, 4.06, 2.91], [6.15, 6.26, 2.27], [7.57, 0.08, 8.8], [5.04, 8.69, 1.5], [5.29, 4.5, 4.2], [0.76, 1.47, 7.22]], "Sc": [[10.1, 7.46, 6.25], [4.4, 4.39, 6.09], [5.06, 10.68, 4.67], [10.05, 4.75, 10.45], [9.43, 10.22, 8.18]]}}, "density": {"method": "The volume that VASP's r²SCAN+rVV10 gave after the learned potential's quench.", "known_error": "It was 4% from the measured density (root mean square) in 45 oxide glasses and dense films.", "g_per_cm3": 6.35}, "thermal_conductivity": {"method": "Calculated by the harmonic theory of Allen and Feldman, in r²SCAN+rVV10 without spin, by our plane-wave PAW DFT code. That relaxed the cell's atoms again at its volume, to 0.003 eV/Å, and found its force constants by perturbation theory, at 500 eV and Γ. They were interpolated to 4×4×4 wavevectors, with the long-ranged forces of the Born charges. A mode's diffusivity sums its couplings to the others by the heat flux, and we gave that sum's delta function a Gaussian's standard deviation of 1.3 meV, which is four spacings of the lower half of the modes. The modes have Bose–Einstein statistics, and the structure is frozen at every temperature. Anharmonicity, the long free paths of sound waves, any electrons' heat and a film's interfaces are left out.", "known_error": "It usually reads low, and it failed its check on films. For about 55 bulk oxide glasses at room temperature, it gave a median 0.8 of the measured value, and 0.65 to 1.1 for eight in ten. About a quarter of those were measured as diffusivities, which we multiplied by our own heat capacities. For 19 oxide and nitride films the median was 0.8 too, but that range was 0.5 to 1.6, and it predicted the changes between one laboratory's films no better than assuming none. In–Zn and In–Ga–Zn oxides read 0.45 to 0.75, and no oxide of Hf or Zr could be checked. Other temperatures are nearly unchecked, and the cold values can be much lower still, as Si₃N₄'s was at 100 K.", "at_300_k_w_per_m_k": 0.829, "along_x_y_and_z_at_300_k_w_per_m_k": [0.831, 0.868, 0.789], "by_temperature_w_per_m_k": {"100 K": 0.36, "150 K": 0.524, "200 K": 0.655, "250 K": 0.755, "300 K": 0.829, "400 K": 0.926, "500 K": 0.981, "600 K": 1.02}}, "dielectric_response": {"method": "Perturbation theory in r²SCAN+rVV10 by our DFT code, on a shifted 2×2×2 mesh, with the ions' part from the harmonic modes at Γ. One soft mode can dominate that part in a cell.", "known_error": "These weren't themselves checked against measurements. In 356 oxide cells both constants were a median 2% above those of a method in VASP, whose static constant erred by about 25% against measured oxides. That one was 1.6 to 1.8 times too high for five of nine films with much La or Zr, and only 0.4 to 0.6 of the four highest measured constants, those of Nb₂O₅, SrTa₂O₆, LaLuO₃ and a bismuth borate.", "electronic_dielectric_constant": 4.82, "static_dielectric_constant": 18.9, "mean_born_charges_e": {"Al": 2.82, "Hf": 4.42, "N": -2.86, "O": -2.35, "Sc": 3.73}}, "run_times": ["r²SCAN+rVV10 relaxation, perturbation theory with a field and Allen–Feldman sums in our DFT code (102 atoms): 619 s on 16 vCPUs (AMD EPYC)."]}